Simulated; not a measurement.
{"formula": "Hg3AsSe4I", "space_group": "P6_3mc", "property": "infrared spectrum", "method": {"name": "r²SCAN+rVV10, from the harmonic vibrations at Γ and the Born charges, with the response to a field in r²SCAN", "program": "dft", "known_error": "In our tests of r²SCAN on 200 measured infrared and Raman lines of 41 crystals, half of the frequencies were within 1.6% and nine in ten within 7%, soft ones worst, but no intensity was compared with a measurement."}, "notes": ["By symmetry, the optical modes are 9E2, seen in Raman spectra alone; 6A1 + 8E1, seen in both Raman and infrared spectra; and 2A2 + 7B1 + 2B2, seen in neither.", "Only a few kinds of bond are examined in naming a mode's motion, so it may also stretch others.", "The lines are at their harmonic, transverse frequencies. Stability away from Γ wasn't calculated. Intensities are areas, averaged over directions and for a mole of the formula as it's written. A relative one has the largest as 100, and is null where symmetry forbids the line. Brackets give the direction of the field that is absorbed. Only the main shares of the kinetic energy are given.", "The values leave out spin–orbit coupling.", "The remaining notes are on the crystal's structure and ground state.", "The gap in r²SCAN+rVV10 is typically 20 to 30% too narrow, by our tests.", "With spin–orbit coupling a gap in r²SCAN+rVV10 is usually too narrow, so it needn't be nearer the real one than the gap without."], "caution": "The crystal's structure or ground state is in some doubt; see the notes after the results.", "values": {"infrared_active_lines": 14, "strongest_line_cm-1": 135, "its_intensity_km_per_mol": 405, "total_intensity_km_per_mol": 1127, "highest_polar_longitudinal_frequency_cm-1": 273, "lines": [{"frequency_cm-1": 23, "symmetry": "E1 (⊥ c)", "relative_intensity": 4, "raman_active": true, "kinetic_energy": "Hg 93%"}, {"frequency_cm-1": 24, "symmetry": "E2", "relative_intensity": null, "raman_active": true, "kinetic_energy": "Hg 91%"}, {"frequency_cm-1": 26, "symmetry": "B2", "relative_intensity": null, "raman_active": false, "kinetic_energy": "Hg 86%"}, {"frequency_cm-1": 27, "symmetry": "A2", "relative_intensity": null, "raman_active": false, "kinetic_energy": "Hg 86%"}, {"frequency_cm-1": 31, "symmetry": "E2", "relative_intensity": null, "raman_active": true, "kinetic_energy": "Hg 72%, Se 24%"}, {"frequency_cm-1": 43, "symmetry": "B1", "relative_intensity": null, "raman_active": false, "kinetic_energy": "Hg 61%, Se 27%"}, {"frequency_cm-1": 47, "symmetry": "E2", "relative_intensity": null, "raman_active": true, "kinetic_energy": "Hg 64%, Se 24%"}, {"frequency_cm-1": 49, "symmetry": "E1 (⊥ c)", "relative_intensity": 0, "raman_active": true, "kinetic_energy": "Hg 74%, Se 21%"}, {"frequency_cm-1": 54, "symmetry": "E2", "relative_intensity": null, "raman_active": true, "kinetic_energy": "I 74%"}, {"frequency_cm-1": 57, "symmetry": "A1 (∥ c)", "relative_intensity": 12, "raman_active": true, "kinetic_energy": "Hg 65%, Se 21%"}, {"frequency_cm-1": 58, "symmetry": "E1 (⊥ c)", "relative_intensity": 19, "raman_active": true, "kinetic_energy": "I 79%"}, {"frequency_cm-1": 68, "symmetry": "B1", "relative_intensity": null, "raman_active": false, "kinetic_energy": "Se 39%, As 28%, Hg 26%"}, {"frequency_cm-1": 74, "symmetry": "E1 (⊥ c)", "relative_intensity": 27, "raman_active": true, "kinetic_energy": "Se 40%, Hg 29%, As 24%"}, {"frequency_cm-1": 75, "symmetry": "E2", "relative_intensity": null, "raman_active": true, "kinetic_energy": "Se 39%, As 22%, I 21%"}, {"frequency_cm-1": 80, "symmetry": "B1", "relative_intensity": null, "raman_active": false, "kinetic_energy": "Hg 57%, I 19%, Se 18%"}, {"frequency_cm-1": 80, "symmetry": "A1 (∥ c)", "relative_intensity": 1, "raman_active": true, "kinetic_energy": "Hg 51%, Se 27%, As 18%"}, {"frequency_cm-1": 88, "symmetry": "A1 (∥ c)", "relative_intensity": 13, "raman_active": true, "kinetic_energy": "I 82%"}, {"frequency_cm-1": 97, "symmetry": "B1", "relative_intensity": null, "raman_active": false, "kinetic_energy": "I 69%, Hg 26%"}, {"frequency_cm-1": 135, "symmetry": "E1 (⊥ c)", "relative_intensity": 100, "raman_active": true, "kinetic_energy": "Se 81%, Hg 17%"}, {"frequency_cm-1": 135, "symmetry": "E2", "relative_intensity": null, "raman_active": true, "kinetic_energy": "Se 81%, Hg 18%"}, {"frequency_cm-1": 142, "symmetry": "B2", "relative_intensity": null, "raman_active": false, "kinetic_energy": "Se 86%"}, {"frequency_cm-1": 142, "symmetry": "A2", "relative_intensity": null, "raman_active": false, "kinetic_energy": "Se 86%"}, {"frequency_cm-1": 161, "symmetry": "A1 (∥ c)", "relative_intensity": 0, "raman_active": true, "kinetic_energy": "Se 97%"}, {"frequency_cm-1": 165, "symmetry": "B1", "relative_intensity": null, "raman_active": false, "kinetic_energy": "Se 94%"}, {"frequency_cm-1": 167, "symmetry": "E1 (⊥ c)", "relative_intensity": 2, "raman_active": true, "kinetic_energy": "Se 98%"}, {"frequency_cm-1": 168, "symmetry": "E2", "relative_intensity": null, "raman_active": true, "kinetic_energy": "Se 97%"}, {"frequency_cm-1": 176, "symmetry": "E2", "relative_intensity": null, "raman_active": true, "kinetic_energy": "Se 75%, Hg 25%"}, {"frequency_cm-1": 177, "symmetry": "E1 (⊥ c)", "relative_intensity": 32, "raman_active": true, "kinetic_energy": "Se 74%, Hg 25%"}, {"frequency_cm-1": 190, "symmetry": "B1", "relative_intensity": null, "raman_active": false, "kinetic_energy": "Se 71%, Hg 28%"}, {"frequency_cm-1": 192, "symmetry": "A1 (∥ c)", "relative_intensity": 10, "raman_active": true, "kinetic_energy": "Se 71%, Hg 25%"}, {"frequency_cm-1": 235, "symmetry": "E2", "relative_intensity": null, "raman_active": true, "kinetic_energy": "As 56%, Se 43%", "motion": "stretches As–Se"}, {"frequency_cm-1": 236, "symmetry": "E1 (⊥ c)", "relative_intensity": 59, "raman_active": true, "kinetic_energy": "As 56%, Se 44%", "motion": "stretches As–Se"}, {"frequency_cm-1": 273, "symmetry": "A1 (∥ c)", "relative_intensity": 0, "raman_active": true, "kinetic_energy": "As 52%, Se 48%", "motion": "stretches As–Se"}, {"frequency_cm-1": 274, "symmetry": "B1", "relative_intensity": null, "raman_active": false, "kinetic_energy": "As 53%, Se 47%", "motion": "stretches As–Se"}]}, "structure": {"cell": {"a": 7.75, "c": 9.986}, "sites": [["Hg", "6c", 0.4965, 0.5035, 0], ["As", "2a", 0, 0, 0.011], ["Se", "2b", "1/3", "2/3", 0.1381], ["Se", "6c", 0.1509, 0.8491, 0.3788], ["I", "2b", "1/3", "2/3", 0.7211]], "relaxed_in": "r²SCAN+rVV10", "starting_structure": "a measured one from the Crystallography Open Database"}, "ground_state": {"method": "r²SCAN+rVV10", "program": "dft", "energy_above_hull_meV_per_atom": 0, "magnetic_order": "none"}, "notes_on_the_results": {"notes": ["The Born charges, as means over directions and each element's atoms, are 2.61 for Hg, 1.51 for As, −1.82 for Se and −2.04 for I. A line's dipole needn't follow from the mean Born charges, since their principal values run from 1.91 to 2.98 for Hg, from 0.03 to 2.25 for As and from −2.70 to −0.64 for Se.", "The remaining notes are on the crystal's structure and ground state.", "The ground state's band edges weren't searched for again with spin–orbit coupling, so its gap with that may be too wide."]}, "run_times": {"this_property": ["r²SCAN+rVV10 finite-difference Γ-point phonons with their ground state (18 atoms, 48 k-points): 5.0 min on 16 vCPUs (Intel Xeon).", "r²SCAN DFPT permittivity and Born charges with their ground state (18 atoms, 48 k-points, 100-point k-mesh for the density and further k-points of its own for the field's response): 2.0 min on 16 vCPUs (AMD EPYC).", "Together these used 1.9 vCPU-hours."]}}